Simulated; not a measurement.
{"formula": "FeInF6", "space_group": "P-31c", "property": "phonon spectrum", "method": {"name": "harmonic phonons by finite displacements in r²SCAN+U", "program": "The DFT code for the forces and phonopy 4.13 for the interpolation, with our own scripts for the force constants and sums", "known_error": "In our tests of r²SCAN on magnetic insulators, mostly with a U, the highest optical frequency at Γ, without any longitudinal shift, was typically 1% from the measured one and at worst 35% (17 crystals), and the entropy, which lacks the spins' part, up to 22% too low (4)."}, "notes": ["The force constants are from frozen waves at 4 distinct wavevectors, on a superlattice that is at least 10 Å across.", "The LO–TO splitting is from Born charges and ε∞ found by perturbation theory with PBEsol+U, on the crystal as relaxed in PBEsol+U, with a U of 3.5 eV on Fe, so the longitudinal modes and the highest frequency are less sure than the rest.", "The optical frequencies at Γ are without the shift of the longitudinal modes.", "The sums over the modes are given whether or not the crystal survives to each temperature, and leave out anharmonicity, thermal expansion and the spins' part.", "An instability between the calculated wavevectors could be missed, as could a weak one to a uniform strain.", "The Debye temperature is that of a Debye spectrum with the same mean frequency, and can lie far from the usual one, which rests on the sound waves.", "The dispersion's lines are in the reciprocal axes of the conventional cell, and run from Γ up to the wave that doubles the primitive cell. A point with * is interpolated, which is least sure for the lowest branches, and can make a real mode imaginary. At ζ = 0 the longitudinal modes have their shift for that direction.", "The remaining notes are on the crystal's structure and ground state.", "In our tests on five chlorides and bromides, the gap in r²SCAN with a U was up to 1.5 eV too narrow. We have tested no fluoride, whose gap may be several eV too narrow.", "r²SCAN+U can choose the wrong magnetic order, or give one to a crystal that really has none."], "values": {"has_imaginary_modes": false, "highest_frequency_cm-1": 626, "optical_frequencies_at_gamma_cm-1": [90, 90, 96, 96, 127, 131, 131, 137, 137, 142, 142, 158, 158, 215, 222, 222, 224, 224, 237, 257, 263, 267, 267, 273, 273, 277, 313, 331, 331, 333, 350, 350, 358, 408, 408, 453, 453, 466, 466, 495, 497, 497, 602, 606, 623], "highest_longitudinal_frequency_at_gamma_cm-1": 625, "frequencies_at_zone_boundary_cm-1": {"M": [48, 67, 79, 90, 103, 104, 108, 112, 116, 126, 133, 133, 143, 148, 157, 170, 192, 202, 214, 225, 238, 240, 247, 258, 264, 271, 281, 289, 294, 295, 300, 322, 362, 363, 372, 404, 416, 437, 454, 465, 466, 494, 495, 498, 563, 566, 598, 600], "A": [57, 57, 57, 57, 82, 82, 117, 117, 117, 117, 149, 149, 149, 149, 155, 155, 224, 224, 224, 224, 242, 242, 266, 266, 270, 270, 270, 270, 290, 290, 339, 339, 339, 339, 349, 349, 426, 426, 426, 426, 487, 487, 487, 487, 604, 604, 626, 626], "L": [76, 76, 89, 89, 94, 94, 108, 108, 118, 118, 128, 128, 148, 148, 165, 165, 202, 202, 219, 219, 240, 240, 255, 255, 261, 261, 277, 277, 290, 290, 338, 338, 348, 348, 388, 388, 427, 427, 468, 468, 480, 480, 485, 485, 576, 576, 592, 592]}, "dispersion_cm-1": {"(ζ, 0, 0)": {"ζ = 0": [0, 0, 0, 90, 94, 96, 96, 127, 131, 137, 137, 139, 142, 142, 158, 163, 215, 222, 224, 224, 226, 237, 257, 263, 267, 267, 273, 277, 296, 313, 331, 331, 333, 350, 358, 362, 408, 408, 453, 453, 466, 472, 495, 497, 602, 603, 606, 623], "ζ = 1/4*": [35, 61, 69, 86, 96, 100, 103, 116, 118, 123, 139, 140, 144, 148, 160, 160, 202, 213, 216, 228, 228, 237, 249, 260, 272, 275, 279, 279, 286, 301, 319, 331, 349, 361, 365, 375, 416, 428, 443, 460, 479, 481, 487, 497, 587, 594, 601, 602], "ζ = 1/2": [48, 67, 79, 90, 103, 104, 108, 112, 116, 126, 133, 133, 143, 148, 157, 170, 192, 202, 214, 225, 238, 240, 247, 258, 264, 271, 281, 289, 294, 295, 300, 322, 362, 363, 372, 404, 416, 437, 454, 465, 466, 494, 495, 498, 563, 566, 598, 600]}, "(ζ, ζ, 0)": {"ζ = 0": [0, 0, 0, 90, 94, 96, 96, 127, 131, 137, 137, 139, 142, 142, 158, 163, 215, 222, 224, 224, 226, 237, 257, 263, 267, 267, 273, 277, 296, 313, 331, 331, 333, 350, 358, 362, 408, 408, 453, 453, 466, 472, 495, 497, 602, 603, 606, 623], "ζ = 1/3*": [70, 90, 90, 91, 91, 100, 100, 107, 117, 119, 119, 128, 150, 160, 160, 163, 198, 198, 228, 228, 239, 239, 243, 246, 263, 263, 267, 276, 294, 294, 338, 338, 339, 363, 386, 386, 425, 425, 471, 471, 476, 485, 492, 492, 556, 586, 586, 592], "ζ = 1/2": [48, 67, 79, 90, 103, 104, 108, 112, 116, 126, 133, 133, 143, 148, 157, 170, 192, 202, 214, 225, 238, 240, 247, 258, 264, 271, 281, 289, 294, 295, 300, 322, 362, 363, 372, 404, 416, 437, 454, 465, 466, 494, 495, 498, 563, 566, 598, 600]}, "(0, 0, ζ)": {"ζ = 0": [0, 0, 0, 90, 90, 96, 96, 131, 131, 137, 137, 142, 142, 154, 158, 158, 222, 222, 224, 224, 237, 253, 257, 263, 267, 267, 273, 273, 277, 313, 331, 331, 333, 350, 350, 358, 408, 408, 453, 453, 466, 466, 497, 497, 602, 606, 623, 625], "ζ = 1/4*": [31, 31, 44, 78, 78, 105, 105, 114, 127, 127, 144, 144, 150, 154, 155, 155, 222, 222, 225, 225, 238, 247, 260, 268, 268, 269, 273, 273, 278, 305, 333, 333, 340, 346, 346, 356, 413, 413, 441, 441, 475, 475, 494, 494, 603, 606, 625, 626], "ζ = 1/2": [57, 57, 57, 57, 82, 82, 117, 117, 117, 117, 149, 149, 149, 149, 155, 155, 224, 224, 224, 224, 242, 242, 266, 266, 270, 270, 270, 270, 290, 290, 339, 339, 339, 339, 349, 349, 426, 426, 426, 426, 487, 487, 487, 487, 604, 604, 626, 626]}}, "density_of_states": {"bin_width_cm-1": 40, "percent_of_modes": [0, 5, 13, 12, 4, 10, 12, 6, 7, 5, 4, 6, 6, 0, 7, 1]}, "mean_frequency_cm-1": 282, "mean_frequency_by_element_cm-1": {"Fe": 281, "In": 179, "F": 299}, "debye_temperature_of_the_mean_frequency_K": 540, "widest_gap_cm-1": 52, "branch_groups": [{"branches": 16, "range_cm-1": [0, 172], "kinetic_energy_percent": {"F": 63, "In": 26, "Fe": 11}}, {"branches": 28, "range_cm-1": [192, 500], "kinetic_energy_percent": {"F": 80, "Fe": 14}}, {"branches": 4, "range_cm-1": [552, 626], "kinetic_energy_percent": {"F": 90}}], "zero_point_energy_meV_per_atom": 52.4, "vibrational_free_energy_meV_per_atom": {"50 K": 52, "100 K": 50, "200 K": 38, "298 K": 17, "600 K": -85, "1000 K": -279}, "vibrational_entropy_J_per_K_mol_atoms": {"50 K": 1.9, "100 K": 6.7, "200 K": 16.4, "298 K": 24.1, "600 K": 39.9, "1000 K": 52.3}, "isochoric_heat_capacity_J_per_K_mol_atoms": {"50 K": 4.1, "100 K": 10.2, "200 K": 17.6, "298 K": 20.9, "600 K": 23.8, "1000 K": 24.5}, "isochoric_specific_heat_at_298_K_J_per_g_K": 0.587, "mean_on_site_force_constant_N_per_m": {"Fe": 331, "In": 329, "F": 127}, "rms_displacement_along_one_axis_at_298_K_Å": {"Fe": 0.086, "In": 0.086, "F": 0.118}, "rms_displacement_along_one_axis_at_0_K_Å": {"Fe": 0.041, "In": 0.036, "F": 0.065}, "rms_displacement_by_axis_at_298_K_Å": {"Fe": {"c": 0.079, "perpendicular to c": 0.089}, "In": {"c": 0.077, "perpendicular to c": 0.09}, "F": {"c": 0.119, "perpendicular to c": 0.117}}}, "structure": {"cell": {"a": 5.055, "c": 9.48}, "sites": [["Fe", "2c", "1/3", "2/3", 0.25], ["In", "2b", 0, 0, 0], ["F", "12i", 0.0331, 0.3484, 0.1292]], "relaxed_in": "r²SCAN+U (U = 2.5 eV on Fe)", "starting_structure": "a calculated one from the Alexandria database"}, "ground_state": {"method": "r²SCAN+U", "program": "dft", "energy_above_hull_meV_per_atom": 13, "magnetic_order": "antiferromagnetic"}, "notes_on_the_results": {"notes": ["The zone's boundary is listed only where a wave doubles the cell. The softest mode there has 55% of its kinetic energy on In, 31% on F and 15% on Fe, and moves the atoms mostly perpendicular to c. In moves furthest.", "The forces are those of its calculated antiferromagnetic order at 0 K."]}, "run_times": {"this_property": ["r²SCAN+U single point (16 atoms, 96 k-points, spin-polarised): 31 s on 4 vCPUs (Intel Xeon).", "r²SCAN+U single point, 42 runs (spin-polarised): from 16 s (16 atoms, 96 k-points) to 61 s (32 atoms, 48 k-points) on 16 vCPUs, summing to 24 min.", "PBEsol+U single point, 2 runs (16 atoms, spin-polarised): 10 s (48 k-points) and 29 s (256 k-points) on 4 vCPUs (Intel Xeon).", "PBEsol+U relaxation (16 atoms, 48 k-points, spin-polarised, 5 steps): 16 s on 4 vCPUs (Intel Xeon).", "PBEsol+U single point with band energies, 3 runs (16 atoms, 256 k-points, spin-polarised): from 7 s (bands at 30 k-points) to 10 s (bands at 53 k-points) on 16 vCPUs, summing to 24 s.", "PBEsol+U DFPT permittivity and Born charges with their ground state (16 atoms, 48 k-points, further k-points of its own for the field's response, spin-polarised): 20 s on 16 vCPUs (Intel Xeon).", "phonopy, phonon spectrum and thermal properties from given force constants (16 atoms): 4 s on 4 vCPUs (AMD EPYC).", "phonopy, phonon density of states from given force constants (16 atoms): 3 s on 4 vCPUs (AMD EPYC).", "phonopy, phonon dispersion from given force constants (16 atoms): 2 s on 4 vCPUs (AMD EPYC).", "Together these used 6.8 vCPU-hours."]}}